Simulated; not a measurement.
{"series": "Scattering at RuAl(100), ending in Al, with one point defect in a cell", "what_changes": "the defect", "about": "These values are gathered from the members' own records, and the series may have further members that aren't given here. A pair of members is compared in the methods that have both. The methods disagree on it if two put it in opposite orders, each by more than any stated margin, and it's otherwise too close to tell if one is within that margin. Signs are counted likewise. A percentage is null where the mean size is within the margin. Agreement between methods doesn't show that they're right.", "quantities": [{"quantity": "drift_lost", "methods_and_checks": ["Plane-wave PAW DFT in the DFT code gave the probabilities with which the face reflects each Bloch state at the Fermi level of a half-infinite crystal into each other one. Boltzmann's equation then gave what that costs a current along the face, with the crystal's own band velocities and one mean free path for all states. Nothing is fitted. Structures were relaxed in r²SCAN (with rVV10 under a sheet), in cells about 1 nm wide, but for steps and ordered layers. A learned potential first relaxed any defects and roughness, and annealed or melted any cover that was laid at random, which may have ordered. All methods share those structures. Faces and their endings were chosen by their geometry, and not by their energies. drift_lost is 0 for a face that keeps every electron's velocity along it, and 1 for a diffuse one, and it passes 1 where electrons are turned back. One minus it is the specularity that gives a thick film the same resistivity under Fuchs' boundary condition on this crystal's own Fermi surface. That isn't the one that the free-electron formula would fit, nor the share that keeps its wavevector. The added resistivity times the thickness is for one such face on a film that is much thicker than the mean free path, and doesn't depend on that path. Both are means over the current's directions in the face, unless one is named. A point defect's cross-section is the rise in drift_lost over the flat bare face's, times the area for each defect. The atoms are frozen. Left out are roughness on scales beyond the cell, any conduction by surface states or by a covering layer itself, collisions while an electron lingers at the face, and a thin film's own quantised bands. This method missed its lab check. The main method differed from 14 measured rises in resistivity of thin single-crystal films, of 6 elemental metals, by a factor of 1.8 on average (all too low), with a guessed roughness or cover and the other face diffuse. In the one magnet it was over fourfold too low. It differed from 12 measured effects of covering or roughening a face by a factor of 2.0 on average, and on differences between one metal's covers did hardly better than predicting none. Nearly all of those measurements are from one laboratory. No compound has a firm check. Earlier calculations of scattering at faces missed too. For adsorbates in eight small cells, a cutoff of 570 eV, a thicker slab and a denser self-consistent mesh each moved drift_lost by at most 1.5%, four times the summed k-points by at most 3% (but one bare face's by 7%), and a deeper and finer relaxation by at most 6%. Cells 1.5 times as wide moved it by at most 3% for four rough faces and by +13% for an oxidised one, and raised four lone adsorbates' cross-sections by 0 to 23%. A smearing of 0.2 eV can itself change a face's reflections. Quantum wave packets, in tight-binding models fitted to DFT, were run on wide unrelaxed films 4 to 10 nm thick, with a lifetime of 15 fs. Their rise over the bulk's resistivity was the following multiple of this model's for the same finite film: 1.07 to 1.4 for rough Cu(111) and Cu(100), 1.4 to 1.6 for rough Rh(111), 1.6 to 2.4 for rough Mo(100), 0.8 to 0.9 for flat Cu(111), 1.2 to 1.3 for flat Rh(111), and 1.6 to 1.9 for flat Mo(100). On flat Cu(100) they gave a rise of 2 to 4%, where this model gives under 0.5%."], "members": [{"member": "flat and bare", "r²SCAN": 0.014, "PBEsol": 0.013, "LAK": 0.014}, {"member": "one adsorbed C in the cell", "note": "It has one in each 142 Å². Its own record has a doubt.", "r²SCAN": 0.231, "PBEsol": 0.227, "LAK": 0.237}, {"member": "one adsorbed Cl in the cell", "note": "It has one in each 142 Å². Its own record has a doubt.", "r²SCAN": 0.022, "PBEsol": 0.022, "LAK": 0.022}, {"member": "one adsorbed F in the cell", "note": "It has one in each 142 Å². Its own record has a doubt.", "r²SCAN": 0.022, "PBEsol": 0.022, "LAK": 0.022}, {"member": "one adsorbed H in the cell", "note": "It has one in each 142 Å². Its own record has a doubt.", "r²SCAN": 0.033, "PBEsol": 0.035, "LAK": 0.032}, {"member": "one adsorbed N in the cell", "note": "It has one in each 142 Å². Its own record has a doubt.", "r²SCAN": 0.199, "PBEsol": 0.194, "LAK": 0.206}, {"member": "one adsorbed O in the cell", "note": "It has one in each 142 Å². Its own record has a doubt.", "r²SCAN": 0.171, "PBEsol": 0.162, "LAK": 0.174}], "agreement": {"margin": 0.02, "all methods": {"on_each_member's_sign": {"agree": 6, "disagree": 0, "too_close_to_tell": 1}, "on_each_pair's_order": {"agree": 15, "disagree": 0, "too_close_to_tell": 6}}, "PBEsol against r²SCAN": {"on_each_member's_sign": {"agree": 6, "disagree": 0, "too_close_to_tell": 1}, "on_each_pair's_order": {"agree": 15, "disagree": 0, "too_close_to_tell": 6}, "mean_difference": -0.00243, "mean_absolute_difference_as_percent_of_the_mean_size": 3.0, "mean_absolute_difference_in_changes_between_members_as_percent_of_their_mean_size": 4.1}, "LAK against r²SCAN": {"on_each_member's_sign": {"agree": 6, "disagree": 0, "too_close_to_tell": 1}, "on_each_pair's_order": {"agree": 15, "disagree": 0, "too_close_to_tell": 6}, "mean_difference": 0.00214, "mean_absolute_difference_as_percent_of_the_mean_size": 2.5, "mean_absolute_difference_in_changes_between_members_as_percent_of_their_mean_size": 3.4}}}]}